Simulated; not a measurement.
{"formula": "Rb3CaPb2F9", "space_group": "P-3m1", "property": "electric field gradients and quadrupole couplings", "method": {"name": "r²SCAN", "program": "dft", "known_error": "In our tests on 74 crystals, 83 quadrupole couplings of various elements lay typically 10% from the measured ones, and within 25% four times in five, though small ones can be far off."}, "notes": ["The gradients are for atoms at rest. Vzz is the tensor's principal value of largest size. A coupling is the size of eQVzz/h, for the isotope's tabulated quadrupole moment Q (Stone, IAEA, INDC(NDS)-0833, 2021). A site's number counts its element's sites in the structure's order.", "Spin–orbit coupling is left out, which can move the gradients at and beside Pb. In our tests it moved some heavy elements' by next to nothing, and Bi's in Bi₂Se₃ by over half.", "We haven't compared a gradient at Pb with measurement, so the known error doesn't cover it.", "The remaining notes are on the crystal's structure and ground state.", "Without spin–orbit coupling, the gap in r²SCAN of a halide of Tl or Pb is typically about 10% too narrow.", "With spin–orbit coupling a gap in r²SCAN is usually too narrow, so it needn't be nearer the real one than the gap without."], "values": {"sites": {"Rb1": {"Vzz_1e21_V_per_m2": -0.64, "asymmetry": 0.0, "Vzz_axis": "along c", "isotope": "87Rb", "quadrupole_coupling_size_MHz": 2.07, "highest_NQR_line_MHz": 1.03}, "Rb2": {"Vzz_1e21_V_per_m2": 0.25, "asymmetry": 0.0, "Vzz_axis": "along c", "isotope": "87Rb", "quadrupole_coupling_size_MHz": 0.808, "highest_NQR_line_MHz": 0.404}, "Ca": {"Vzz_1e21_V_per_m2": -0.042, "asymmetry": 0.0, "isotope": "43Ca", "quadrupole_coupling_size_MHz": 0.041, "highest_NQR_line_MHz": 0.009}, "Pb": {"Vzz_1e21_V_per_m2": 0.069, "asymmetry": 0.0}, "F1": {"Vzz_1e21_V_per_m2": 3.57, "asymmetry": 0.01}, "F2": {"Vzz_1e21_V_per_m2": 1.46, "asymmetry": 0.02}}}, "structure": {"cell": {"a": 6.623, "c": 8.091}, "sites": [["Rb", "1a", 0, 0, 0], ["Rb", "2d", "1/3", "2/3", 0.3302], ["Ca", "1b", 0, 0, 0.5], ["Pb", "2d", "1/3", "2/3", 0.8217], ["F", "3e", 0.5, 0, 0], ["F", "6i", 0.158, 0.842, 0.6589]], "relaxed_in": "r²SCAN", "starting_structure": "a calculated one from the Alexandria database"}, "ground_state": {"method": "r²SCAN", "program": "dft", "energy_above_hull_meV_per_atom": 48, "magnetic_order": "none"}, "run_times": {"this_property": ["r²SCAN single point with electric field gradients (15 atoms, 144 k-points): 20 s on 4 vCPUs (Intel Xeon)."]}}